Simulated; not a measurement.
{"formula": "Ba2In2Sn", "space_group": "C2/m", "property": "relaxed structure and formation energy", "method": {"name": "r²SCAN", "program": "dft", "known_error": "On alloys and other crystals with few anions or none in our tests, it missed measured formation enthalpies by 0.05 eV per atom and volumes by 1.5% on average. Its competing phases and elements may have used any of our builds. Put on one zero, their energies agreed within 0.13 meV per atom in nine of ten, but about one magnetic run in fifty ended in another state."}, "notes": ["A learned potential took the relaxation's first steps, and DFT finished it. No distortion of lower symmetry was looked for, except any that an order of spins or orbitals brings, so the crystal may be unstable against one.", "The values with spin–orbit coupling rest on a further run, with no atom moved. All the others leave it out.", "The hull is built from a list of measured and predicted phases of these elements, in the same method. Most of those were relaxed by a learned potential and then loosely by DFT, which in a few left the potential's cell as it was.", "The states at the Fermi level are averaged over about 0.1 eV.", "A label such as Ba1 counts that element's sites, in the structure's order.", "The formation energy is relative to bcc Ba, tetragonal In and grey Sn.", "Our list of phases has no other structure of this formula, so none was compared.", "r²SCAN puts grey tin, the reference for Sn, about 0.1 eV per atom too far below white tin, the metal (against the real difference in Mehl et al., arXiv:2010.07168). So a metal's formation energy can be about 0.1 eV too high for each Sn atom, as our fit to measured intermetallics also finds, with a wide scatter. That changes its energy above the hull only where elemental Sn is a competing phase."], "structure": {"cell": {"a": 13.412, "b": 4.813, "c": 12.881, "beta": 114.37}, "sites": [["Ba", "4i", 0.1027, 0, 0.3952], ["Ba", "4i", 0.287, 0, 0.849], ["In", "4i", 0.0585, 0, 0.9322], ["In", "4i", 0.3834, 0, 0.3898], ["Sn", "4i", 0.4419, 0, 0.1907]], "relaxed_in": "r²SCAN", "before_relaxation": {"source": "a calculated one from the Alexandria database", "space_group": "C2/m", "cell": {"a": 13.403, "b": 4.852, "c": 12.966, "beta": 114.63}, "sites": [["Ba", "4i", 0.1018, 0, 0.3947], ["Ba", "4i", 0.2886, 0, 0.8468], ["In", "4i", 0.0655, 0, 0.9369], ["In", "4i", 0.3807, 0, 0.3897], ["Sn", "4i", 0.4411, 0, 0.191]]}}, "values": {"formation_energy_eV_per_atom": -0.642, "energy_above_hull_meV_per_atom": 89, "cohesive_energy_eV_per_atom": 3.07, "band_gap_eV": 0.0, "states_at_fermi_level_per_eV_per_atom": 0.39, "unenhanced_sommerfeld_coefficient_mJ_per_K2_per_mol_of_atoms": 0.92, "density_g_per_cm3": 5.46, "volume_Å3_per_atom": 37.87, "magnetic_order": "none", "formation_energy_with_spin_orbit_eV_per_atom": -0.647, "band_gap_with_spin_orbit_eV": 0.0, "states_at_fermi_level_with_spin_orbit_per_eV_per_atom": 0.39, "dimensions_of_bonding": 3, "is_polar": false, "nearest_neighbours_Å": {"In–In": 2.79, "In–Sn": 2.88, "Ba–Sn": 3.56, "Ba–In": 3.61}, "neighbours": {"Ba1": "2 Sn at 3.56 Å, 6 In at 3.61 to 3.86 Å and 5 Ba (2 at 4.46, 1 at 4.58 and 2 at 4.66 Å)", "Ba2": "7 In at 3.63 to 4.12 Å, 4 Sn (2 at 3.77, 1 at 3.87 and 1 at 4.02 Å) and 2 Ba at 4.66 Å", "In1": "1 In at 2.79 Å, 2 Sn at 2.88 Å and 6 Ba at 3.63 to 4.12 Å", "In2": "1 Sn at 2.98 Å, 1 In at 3.24 Å and 7 Ba at 3.61 to 3.83 Å", "Sn": "3 In (2 at 2.88 and 1 at 2.98 Å) and 6 Ba at 3.56 to 4.02 Å"}, "lowest_mixture_of_other_formulas": [{"formula": "BaIn2", "space_group": "Imma", "share_of_atoms": 0.6, "formation_energy_eV_per_atom": -0.655, "structure_is_from": "the Materials Project"}, {"formula": "BaSn", "space_group": "Cmcm", "share_of_atoms": 0.4, "formation_energy_eV_per_atom": -0.846, "structure_is_from": "the Materials Project"}], "energy_above_that_mixture_meV_per_atom": 89}, "notes_on_the_results": {"notes": ["No moments survive from a start with parallel spins."]}, "run_times": {"relaxation_and_ground_state": ["The learned potential PET-MAD, first guess at the structure, which DFT may not use (10 atoms): 13 s on 4 vCPUs (AMD EPYC).", "r²SCAN single point, 2 runs (10 atoms): 15 s (25 k-points, spin-polarised) and 16 s (120 k-points, light settings) on 4 vCPUs.", "r²SCAN single point (10 atoms, 120 k-points, spin-polarised, light settings): 13 s on 16 vCPUs (AMD EPYC).", "r²SCAN relaxation, 2 runs (10 atoms): 13 s (240 k-points, 5 steps) and 22 s (120 k-points, 8 steps) on 16 vCPUs (AMD EPYC).", "r²SCAN single point with band energies (10 atoms, 135 k-points, bands at 168 k-points): 18 s on 16 vCPUs (AMD EPYC).", "r²SCAN single point with density of states (10 atoms, 54 k-points, 432-point k-mesh for the density of states): 19 s on 16 vCPUs (AMD EPYC).", "r²SCAN+SOC single point with density of states (10 atoms, 54 k-points, 432-point k-mesh for the density of states): 28 s on 16 vCPUs (AMD EPYC).", "Together these used 33 vCPU-minutes."]}}